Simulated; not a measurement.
{"title": "The residual resistivity of Al8Mo3 (space group C2/m) with a long-range order of 0.75", "composition, at.%": {"Al": 72.7, "Mo": 27.3}, "the perfect crystal": "Al8Mo3 (space group C2/m), C2/m (12)", "series": ["The residual resistivity of Al8Mo3 (space group C2/m) as it loses its order", "The residual resistivity of aluminides with a long-range order of about 0.75"], "method": "The Kubo–Greenwood formula, summed by our own script on the levels and velocities of plane-wave PAW DFT in VASP 6.6.1, in r²SCAN, PBEsol and LDA, all on structures that PBEsol relaxed at 400 eV on 2×2×2 k-points. Each method has one self-consistent run on each cell, on 8 other inequivalent k-points, at 400 eV, with a Gaussian smearing of 0.1 eV and the PBE PAW datasets Al and Mo. The runs have no spin, and no moments were tried. A periodic cell conducts perfectly by itself, so each one's conductivity, as a mean over directions, was summed with an added scattering rate η of 0.1 to 0.5 eV (a Lorentzian's half width), and fitted to 1/(ρ + aη) + cη. The result is the cells' mean ρ, and the extrapolation is our own. The atoms are at rest, so it leaves out phonons, as well as grain boundaries, surfaces, spin–orbit coupling and localisation beyond the cell.", "structures found by": "Three supercells of different shapes each had 144 Al and 54 Mo sites. In each, 10 random atoms of each element swapped places. The long-range order is 1 less the shares of each element's sites that hold the other, so that 0 is random. Each cell was shaken and relaxed on the learned potential PET-MAD, and PBEsol then relaxed its atoms and its cell. The disorder is frozen in, and wasn't annealed. We didn't calculate whether the crystal would hold so much, or would hold it in this form, so a real film may instead have other defects, clusters or a second phase.", "our tests": "We compared about 680 of our results with about 3 defects for each 100 sites, in PBEsol, with the dilute limit by another method and program, which they needn't match exactly. In hosts with ample carriers, about 530 defects with no spin gave a median of 0.99 times that limit, with four fifths between 0.78 and 1.22 times, and all between 0.3 and 2.5. Another 70 weak scatterers, whose limit is under 5 µΩ·cm, gave 0.8 to 2.3 times, and 34 that were run with spin 0.2 to 1.9. In semimetals and other hosts with few carriers, 46 gave 0.1 to 3.3 times. That leaves out the cases that we call unresolved and ten whose guests lay in another place, and no larger amount was compared. The functionals share these errors, so their spread is no bound on them.", "lab check": "This method narrowly passed its lab check on crystals. r²SCAN (or PBEsol, for three with moments) was off by a factor of 1.32 on average, where our limit for passing is 1.35, against the measured residual resistivities of 21 crystals with 2 to 26% of vacancies or solutes. It gave 0.6 to 1.3 times the measured value, but 3.5 times for one nitride whose perfect crystal is unstable. It put in the right order all ten pairs that differ only in amount, and whose measured values differ by over 20%. None had interstitials or exchanged atoms, and none was of NiAl, TiN, Ru, Mo, Rh or Ir.", "doubts": ["Some of these results are doubtful; see the notes after them."], "results": {"r²SCAN": {"the residual resistivity, in µΩ·cm": 429, "the same from each cell alone, µΩ·cm": [468, 439, 380], "the same from η of 0.2 to 0.6 eV, µΩ·cm": 416, "the same for the perfect crystal, which should give zero, µΩ·cm": 695.0, "states at the Fermi level, per eV and atom": 0.33, "the perfect crystal's states there": 0.04, "energy over the perfect crystal, eV per atom": 0.156}, "PBEsol": {"the residual resistivity, in µΩ·cm": 390, "the same from each cell alone, µΩ·cm": [423, 394, 352], "the same from η of 0.2 to 0.6 eV, µΩ·cm": 378, "the same for the perfect crystal, which should give zero, µΩ·cm": 862.9, "states at the Fermi level, per eV and atom": 0.37, "the perfect crystal's states there": 0.046, "energy over the perfect crystal, eV per atom": 0.138}, "LDA": {"the residual resistivity, in µΩ·cm": 385, "the same from each cell alone, µΩ·cm": [418, 389, 349], "the same from η of 0.2 to 0.6 eV, µΩ·cm": 373, "the same for the perfect crystal, which should give zero, µΩ·cm": 860.9, "states at the Fermi level, per eV and atom": 0.38, "the perfect crystal's states there": 0.046, "energy over the perfect crystal, eV per atom": 0.141}}, "the methods' range, as % of their mean": 11, "each element's rough share of the states at the Fermi level within the atoms' spheres, in r²SCAN, %": {"Al": 13, "Mo": 87}, "the relaxed cells, in PBEsol": {"density, g/cm³": 5.04, "the perfect crystal's density, g/cm³": 5.13, "swelling over the perfect crystal with as many sites, % by volume (unsure by 0.5 points or more)": 1.9, "the largest principal strain of any cell against the perfect crystal, at equal volumes, % (unsure by up to 2 points)": 3.9, "rms move of the atoms from their sites, Å": 0.21, "shortest and typical distance from an atom of the first element to the nearest of the second, Å": {"Mo–Mo": [2.45, 3.0], "Mo–Al": [2.47, 2.6], "Al–Al": [2.56, 2.66]}}, "the first cell": {"vectors, Å": [[-2.527, -8.824, -10.087], [-13.946, 5.283, 0.288], [2.128, 10.565, -10.16]], "atoms, Å": [["Al", -13.69, 3.58, -10.79], ["Al", -7.77, 3.58, -19.23], ["Al", -7.85, 12.02, -8.09], ["Al", -10.98, 3.36, -11.64], ["Al", -10.7, 12.25, -7.09], ["Al", -8.33, 3.25, -12.79], ["Al", -12.11, 3.56, -14.54], ["Al", -9.47, 3.51, -15.55], ["Al", -13.8, 0.08, -10.64], ["Al", -5.21, 8.92, -9.26], ["Al", -7.78, 9.09, -8.23], ["Al", -11.02, 0.07, -11.88], ["Al", -10.81, 8.77, -7.11], ["Al", -9.79, 8.84, -4.37], ["Al", -6.88, 8.88, -5.48], ["Al", -9.14, 1.49, -10.8], ["Al", -0.58, 10.63, -9.27], ["Al", -3.28, 10.72, -8.4], ["Al", -6.44, 1.33, -12.0], ["Al", -7.29, 1.47, -14.73], ["Al", -4.68, 1.75, -15.74], ["Al", -10.35, 1.69, -13.8], ["Al", -13.81, -3.54, -10.61], ["Al", -5.3, 5.16, -9.29], ["Al", -7.93, 5.23, -8.23], ["Al", -11.03, -3.66, -11.63], ["Al", -10.65, 5.28, -7.15], ["Al", -8.16, -3.33, -12.77], ["Al", -9.61, 5.19, -4.4], ["Al", -6.81, 5.25, -5.54], ["Al", -8.99, -1.7, -10.77], ["Al", -0.62, 6.95, -9.27], ["Al", -3.3, 6.95, -8.43], ["Al", -6.46, -1.48, -11.78], ["Al", -5.97, 7.09, -7.47], ["Al", -3.52, -1.76, -12.87], ["Al", -4.85, 7.23, -4.78], ["Al", -2.17, 7.03, -5.8], ["Al", -7.73, 6.92, -3.58], ["Al", -4.36, 0.03, -11.0], ["Al", -9.93, 14.02, -8.95], ["Al", 1.41, 8.75, -8.31], ["Al", -1.84, 0.19, -12.02], ["Al", -1.33, 8.83, -7.52], ["Al", -12.82, 5.29, -12.61], ["Al", -9.11, 12.22, -10.78], ["Al", -5.19, 1.56, -9.04], ["Al", -7.99, 1.78, -8.0], ["Al", -8.49, 2.06, -1.68], ["Al", -10.7, 1.79, -7.06], ["Al", -5.73, 1.94, -2.63], ["Al", -9.43, 1.91, -4.38], ["Al", -6.93, 1.8, -5.31], ["Al", -8.96, -5.07, -10.89], ["Al", -0.66, 3.37, -9.17], ["Al", -3.44, 3.5, -8.36], ["Al", -6.3, -5.03, -11.91], ["Al", -6.01, 3.47, -7.23], ["Al", -3.71, -5.15, -12.78], ["Al", -4.88, 3.52, -4.58], ["Al", -2.29, 3.41, -5.53], ["Al", -7.1, 3.17, -10.12], ["Al", -9.04, 5.2, -10.8], ["Al", -5.25, -5.14, -9.1], ["Al", -8.09, -5.05, -8.25], ["Al", -6.31, 5.23, -11.83], ["Al", -8.58, 5.33, -17.31], ["Al", -3.61, 5.05, -12.77], ["Al", -7.56, 5.22, -14.58], ["Al", -4.69, 5.25, -15.75], ["Al", -4.42, -3.37, -10.83], ["Al", -9.99, 10.48, -8.94], ["Al", -12.68, 10.51, -8.04], ["Al", -1.74, -3.51, -11.9], ["Al", -1.41, 5.15, -7.39], ["Al", -12.99, 1.76, -12.54], ["Al", -0.16, 5.21, -4.69], ["Al", -14.12, 1.74, -15.32], ["Al", -3.03, 5.48, -3.83], ["Al", -8.99, 8.89, -10.88], ["Al", -5.29, -1.66, -9.04], ["Al", -8.16, -1.95, -8.15], ["Al", -6.39, 8.77, -11.93], ["Al", -10.7, -1.88, -7.04], ["Al", -3.65, 8.86, -12.88], ["Al", -7.4, 8.78, -14.58], ["Al", -6.92, -1.64, -5.33], ["Al", -11.85, -1.61, -9.94], ["Al", -4.38, 10.69, -11.03], ["Al", -0.65, -0.16, -9.17], ["Al", -3.16, -0.31, -8.08], ["Al", -3.87, 0.07, -1.73], ["Al", -6.09, -0.01, -7.15], ["Al", -1.16, 0.07, -2.64], ["Al", -4.94, 0.13, -4.47], ["Al", -2.44, -0.01, -5.36], ["Al", -13.44, 5.3, -5.85], ["Al", -4.43, -6.93, -10.91], ["Al", -9.83, 7.11, -9.06], ["Al", -12.61, 6.81, -8.0], ["Al", -15.7, -1.7, -11.48], ["Al", -1.46, 1.66, -7.32], ["Al", -12.99, -1.78, -12.56], ["Al", -0.32, 1.93, -4.43], ["Al", -11.65, 7.07, -5.12], ["Al", -8.84, 7.14, -6.32], ["Al", -14.63, -1.69, -8.78], ["Al", -1.17, 3.59, -18.4], ["Al", -1.84, 3.18, -11.96], ["Al", -3.9, 3.57, -17.54], ["Al", -2.64, 3.46, -14.8], ["Al", -0.1, 3.58, -15.72], ["Al", -5.6, 3.5, -13.84], ["Al", -4.44, 7.03, -10.96], ["Al", -14.57, 1.96, -8.88], ["Al", -3.2, -3.18, -8.11], ["Al", -1.77, 6.97, -11.91], ["Al", -6.06, -3.42, -7.22], ["Al", 0.97, 6.94, -12.82], ["Al", -2.75, 6.95, -14.64], ["Al", -2.43, -3.49, -5.37], ["Al", -5.47, 6.88, -13.83], ["Al", -13.38, 1.75, -5.8], ["Al", 0.22, 8.78, -11.01], ["Al", -9.97, 3.46, -8.96], ["Al", -12.66, 3.54, -7.94], ["Al", -13.21, 3.51, -1.43], ["Al", -10.5, 3.56, -2.4], ["Al", -14.31, 3.54, -4.07], ["Al", -11.5, 3.55, -5.09], ["Al", -13.71, 6.99, -10.68], ["Al", -10.51, 7.13, -18.12], ["Al", -11.08, 7.2, -11.7], ["Al", -13.22, 7.0, -17.14], ["Al", -8.32, 6.96, -12.58], ["Al", -12.0, 6.99, -14.53], ["Al", -9.45, 6.95, -15.37], ["Al", 0.17, 5.07, -11.02], ["Al", -9.91, -0.03, -8.82], ["Al", -12.64, 0.13, -7.89], ["Al", -11.16, 10.26, -11.68], ["Al", -15.38, 0.18, -6.99], ["Al", -12.03, 10.38, -14.31], ["Al", -11.51, -0.05, -5.25], ["Mo", -11.85, 12.24, -9.86], ["Mo", -14.83, 3.53, -13.35], ["Mo", -6.61, 3.56, -16.49], ["Mo", -8.52, -0.11, -12.9], ["Mo", -11.9, 8.71, -9.64], ["Mo", -14.84, -0.03, -13.25], ["Mo", -3.98, 8.81, -6.78], ["Mo", -8.29, 1.75, -17.3], ["Mo", -3.82, 1.72, -13.05], ["Mo", -7.02, 10.65, -10.26], ["Mo", -1.98, 1.78, -16.8], ["Mo", -11.72, 5.24, -9.92], ["Mo", -12.36, 5.32, -3.16], ["Mo", -4.15, 5.31, -6.59], ["Mo", -7.15, 7.12, -9.98], ["Mo", 0.48, 6.96, -6.65], ["Mo", -2.85, -0.08, -14.87], ["Mo", -14.09, 5.19, -15.28], ["Mo", -2.48, 8.8, -10.15], ["Mo", -5.34, -0.22, -13.87], ["Mo", -11.33, 5.2, -16.53], ["Mo", -11.82, 1.69, -9.81], ["Mo", -12.36, 1.77, -3.16], ["Mo", -4.13, 1.75, -6.56], ["Mo", -7.52, 3.77, -3.48], ["Mo", 0.47, 3.4, -6.64], ["Mo", -9.86, 5.27, -19.82], ["Mo", -10.11, 5.14, -13.33], ["Mo", -2.03, 5.32, -16.71], ["Mo", -2.54, 5.19, -10.16], ["Mo", -8.9, 10.45, -6.24], ["Mo", -10.01, 8.75, -13.49], ["Mo", -4.33, -1.75, -6.28], ["Mo", -7.27, 0.02, -9.7], ["Mo", -7.67, 0.16, -3.28], ["Mo", -2.55, 1.64, -9.9], ["Mo", -3.0, 1.82, -3.37], ["Mo", -4.64, 3.2, -11.16], ["Mo", -13.14, 8.65, -12.72], ["Mo", -7.09, -6.92, -10.09], ["Mo", -11.34, 8.88, -16.43], ["Mo", -7.03, -3.4, -10.04], ["Mo", -1.13, -1.78, -7.0], ["Mo", -2.45, -1.72, -10.26], ["Mo", -3.04, -1.75, -3.34], ["Mo", -8.84, 3.55, -6.4], ["Mo", -10.21, -3.46, -9.16], ["Mo", -0.42, 1.77, -20.18], ["Mo", -0.79, 1.6, -13.93], ["Mo", -6.67, 7.0, -16.35], ["Mo", -8.37, 10.62, -12.9], ["Mo", -2.53, -5.19, -9.97], ["Mo", -0.9, 5.19, -13.58], ["Mo", -8.84, 0.0, -6.33]]}, "notes_on_the_results": {"doubts": ["Above about 300 µΩ·cm, localisation and the functionals' too small gaps matter, so the true value may be far higher.", "The perfect crystal should give zero, but gives 700 µΩ·cm in r²SCAN, 860 µΩ·cm in PBEsol and 860 µΩ·cm in LDA, as the fit can take low transitions between a crystal's own bands for scattering. But these cells' spectrum in PBEsol is flat on average up to 0.3 eV, and each method's value is within 10% of what its lowest 0.05 eV gives with no fit, so the fit probably doesn't err so here.", "The perfect crystal has few or slow carriers, which so few k-points sample poorly, so with few or weak defects the value may be off severalfold.", "A cell changed its shape by 4%, which a film's surroundings might not allow."]}, "run_times": ["relaxations with the learned potential PET-MAD, and not DFT, 4 runs (198 atoms): 48 to 150 s each on 4 vCPUs (AMD EPYC).", "PBEsol relaxation, in VASP, 5 runs (198 atoms): 787 to 3,398 s each on 32 vCPUs (AMD EPYC, Intel Xeon).", "r²SCAN single point with optical matrix elements, in VASP, 6 runs (198 atoms): 1,220 to 6,971 s each on 32 vCPUs (AMD EPYC, Intel Xeon).", "PBEsol single point with optical matrix elements, in VASP, 6 runs (198 atoms): 520 to 1,261 s each on 32 vCPUs (AMD EPYC, Intel Xeon).", "LDA single point with optical matrix elements, in VASP, 6 runs (198 atoms): 703 to 1,576 s each on 32 vCPUs (AMD EPYC)."]}